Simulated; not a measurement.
{"material": "amorphous SiO₂/largely crystalline HfO₂ with an oxide layer of 50% B and 50% Ca, at 10.9×10¹⁴ cations/cm²", "family": "thinner and thicker dipole layers between amorphous silica and largely crystalline hafnia", "design": {"dopant": "B", "codopant": "Ca", "share": 50, "cations": 12}, "added_cations_1e14_per_cm2": {"B": 5.44, "Ca": 5.44}, "method": "Learned potentials made this structure. NEP89 quenched the two films, and PET-MAD relaxed them, and then, with every mass set to 25 u, melted the middle of the stack at 5000 K, held it at 3200 K for 4.5 ps, cooled it to 1400 K in 9 ps and then to 100 K, and relaxed it. r²SCAN at 500 eV (PAW, Γ point, dipole correction) then relaxed it for up to 12 steps, towards 0.12 eV/Å. Atoms tagged 0 stayed where the potentials put them, and those tagged 2 moved as one body. The undoped stacks' and crystalline oxides' values were calculated beforehand in the DFT code, with the same PAW files. A threshold shift is the vacuum step of a blank, which is the same stack with a layer of HfO₂, less this stack's. The blank's layer has as many cations as this one. What HSE06 adds to the blank is taken from a blank with eight. No cell was tested for whether bonds still join the silica to the hafnia.", "check_against_measurements": "At this dose the method failed its check. With La, Al and Y, mean shifts from the blank were 0.37 V off, where predicting no shift gives 0.29, though the three came out in the measured order. From the stack with no layer, which wasn't the check's zero, they were 0.20 V off. The measured values were interpolated or scaled from other doses, and the other elements and quantities are unchecked at this one. No measured shift was compared for B. No measured shift was compared for Ca.", "limits": "There is no silicon channel, gate metal or fixed charge, and the layer was put at the interface by hand. The potentials have no explicit long-range electrostatics. PET-MAD's energies favour large dipoles more than r²SCAN's do, so it probably exaggerates differences between layers. The slab's free faces can set its gap. The melt's height is fixed by an assumed volume for each oxide, which the added thickness mostly repeats.", "note": "This is one small glass. Its step scatters from glass to glass by 0.6 to 1.2 V, depending on the layer, so only the mean of many is a prediction. A state's shares are as the DFT code divides it among the atoms, and another division would give other shares.", "zero_of_the_shifts": "The blank only adds HfO₂ to HfO₂, which should shift nothing, yet its vacuum step lies 0.41 ± 0.05 V from that of the stack with no layer, for an unknown cause. So the zero of these shifts is unsure by about that much, and those from the blank were mostly more negative than the measured ones.", "threshold_shift_of_all_cells_V": {"mean": -0.853, "standard_error": 0.074, "cells": 128, "mean_from_the_stack_with_no_layer": -0.443}, "r2SCAN": {"vacuum_step_hafnia_less_silica_eV": -0.568, "slab_gap_eV": 4.551, "highest_filled_state_shares": {"O": 0.93, "Si": 0.01, "Hf": 0.02, "B": 0.02, "Ca": 0.03}, "lowest_empty_state_shares": {"O": 0.4, "Si": 0.0, "Hf": 0.6, "B": 0.0, "Ca": 0.0}, "threshold_shift_V": -1.261, "largest_force_left_eV_per_angstrom": 0.102, "dopants": {"B": {"effective_coordination_number": 2.96, "oxygen_bond_angstrom": 1.376, "share_of_its_oxygens_on_Si": 0.25, "share_of_its_oxygens_on_Hf": 0.38}, "Ca": {"effective_coordination_number": 5.46, "oxygen_bond_angstrom": 2.387, "share_of_its_oxygens_on_Si": 0.33, "share_of_its_oxygens_on_Hf": 0.46}}, "Si_O_Si_bridges": 44, "oxygens_on_one_Si": 8, "O_O_bonds": 0}, "structure_from_the_learned_potentials": {"cell_angstrom": [10.5, 10.5, 30.0], "elements": "O Si O O O O Si O O O Si O O O Si O O Si O Si O Si O O O Si O Si Si O Si Si O O O O Si O O O O O Si O O O O O Si Si Si Si O O O O O O O O Si O O Si Si Si O O Si O Si O O Hf O Hf Hf Hf Hf O Hf O Hf Hf O O Hf O Hf O Hf O Hf O O Hf O O O Hf O Hf O O O O O O O O O O Hf O O O O O O O O O O O Hf Hf Hf O Hf O O Hf O O O O Hf O Hf O Hf O O O O O O B B O O Ca O O O O Ca B B Ca B Ca O O Ca Ca O B O O O", "tags": "010100001001101001000101011101000010001111011110110101011011111010010011112211221221121212112222111112212221122121222111122212211112121112222121111111111111111111111111111", "positions_angstrom": [[2.121, 7.28, 5.462], [6.783, 9.341, 9.894], [10.264, 1.556, 8.197], [7.41, 4.628, 14.343], [2.691, 8.242, 7.951], [8.355, 8.876, 7.016], [4.831, 10.38, 6.345], [0.05, 10.174, 6.236], [6.102, 1.46, 11.637], [6.27, 8.581, 8.584], [0.687, 0.964, 6.973], [2.529, 9.065, 11.262], [1.263, 2.56, 10.26], [10.127, 7.461, 5.833], [2.336, 7.468, 11.224], [0.096, 8.623, 8.248], [5.405, 4.219, 6.611], [4.94, 5.808, 10.403], [1.073, 3.748, 7.801], [0.381, 2.865, 8.956], [3.674, 9.359, 5.767], [8.43, 4.163, 10.382], [3.021, 3.514, 5.938], [7.359, 0.313, 9.558], [0.8, 4.905, 5.478], [2.905, 6.775, 14.017], [4.917, 4.488, 11.367], [5.576, 0.012, 12.251], [0.868, 6.426, 6.045], [4.784, 3.065, 13.71], [1.425, 3.586, 6.226], [3.498, 0.993, 8.568], [4.831, 1.484, 5.871], [4.603, 10.494, 7.938], [7.417, 2.967, 9.95], [6.742, 6.724, 6.854], [9.913, 8.779, 6.786], [4.023, 2.496, 8.17], [3.343, 0.772, 10.142], [2.733, 3.426, 12.174], [8.366, 4.117, 12.019], [8.146, 5.739, 10.058], [6.857, 8.356, 7.098], [3.568, 6.628, 10.599], [6.042, 6.783, 11.066], [9.769, 3.851, 9.591], [1.966, 6.338, 15.319], [1.055, 6.288, 7.664], [4.063, 4.13, 12.726], [7.632, 6.895, 11.079], [1.317, 7.613, 8.554], [8.423, 5.194, 13.277], [0.813, 2.128, 5.823], [1.914, 6.983, 12.698], [2.126, 0.716, 7.716], [4.032, 0.222, 12.654], [1.616, 0.927, 12.163], [6.137, 9.443, 6.102], [8.628, 1.206, 11.718], [1.185, 7.243, 10.113], [2.869, 0.093, 11.542], [1.188, 4.09, 14.901], [3.802, 5.469, 13.586], [5.452, 5.758, 7.225], [7.451, 1.504, 10.675], [3.242, 7.932, 6.433], [4.287, 6.706, 6.618], [7.979, 8.444, 10.659], [4.372, 2.923, 6.627], [5.309, 5.519, 8.831], [1.451, 2.525, 11.87], [8.222, 6.692, 12.591], [4.557, 1.906, 20.68], [8.111, 5.616, 19.075], [2.709, 3.302, 22.517], [4.459, 4.716, 23.003], [4.306, 5.491, 19.05], [9.757, 2.985, 20.394], [4.459, 9.963, 23.017], [6.213, 5.828, 22.723], [6.228, 8.487, 20.465], [9.708, 3.298, 22.521], [0.959, 4.713, 23.003], [2.721, 8.235, 20.35], [0.943, 5.063, 17.032], [2.708, 0.576, 22.721], [9.738, 8.281, 20.354], [4.458, 8.589, 24.488], [1.054, 0.402, 19.138], [7.955, 3.34, 24.476], [4.533, 0.486, 19.111], [6.23, 4.47, 18.92], [9.71, 2.047, 24.105], [2.708, 8.55, 22.533], [4.455, 3.344, 24.474], [0.96, 9.961, 23.017], [8.018, 1.898, 20.509], [9.787, 6.812, 18.867], [0.965, 1.856, 20.667], [0.961, 5.642, 19.108], [6.256, 9.682, 18.883], [7.961, 4.714, 23.006], [0.958, 6.148, 24.534], [7.766, 7.184, 20.291], [4.459, 0.905, 24.533], [6.206, 3.303, 22.519], [6.206, 8.551, 22.533], [0.927, 4.432, 20.813], [8.007, 4.446, 20.851], [0.96, 0.904, 24.535], [0.962, 3.342, 24.474], [1.011, 9.664, 20.839], [2.709, 7.295, 24.112], [4.449, 4.441, 20.864], [7.964, 6.147, 24.537], [9.709, 0.57, 22.726], [6.211, 0.576, 22.723], [1.002, 7.146, 20.61], [9.672, 4.271, 18.807], [4.083, 0.24, 16.977], [8.655, 2.544, 16.04], [9.71, 5.826, 22.719], [9.707, 8.547, 22.532], [4.459, 6.149, 24.532], [6.256, 3.037, 20.384], [7.958, 9.961, 23.019], [6.209, 2.052, 24.104], [1.732, 0.978, 16.839], [2.753, 2.956, 20.466], [7.993, 9.69, 20.856], [9.892, 1.641, 18.718], [2.71, 2.052, 24.102], [4.437, 9.688, 20.838], [2.708, 5.828, 22.718], [2.653, 6.801, 18.725], [2.784, 1.533, 19.036], [8.035, 0.449, 19.019], [7.959, 0.902, 24.538], [9.71, 7.294, 24.112], [0.959, 8.589, 24.488], [6.211, 7.297, 24.114], [4.68, 7.179, 20.151], [7.954, 8.588, 24.49], [4.91, 5.955, 17.151], [9.966, 5.181, 13.796], [2.674, 9.474, 18.819], [7.997, 0.415, 16.982], [8.495, 1.172, 15.938], [0.345, 4.143, 13.816], [7.287, 6.176, 17.277], [3.422, 1.948, 15.409], [0.244, 2.824, 16.865], [6.531, 10.075, 13.441], [9.768, 9.648, 18.918], [5.854, 1.974, 15.422], [5.597, 9.49, 10.975], [3.485, 8.112, 16.78], [1.354, 5.215, 15.778], [6.057, 6.778, 16.976], [7.462, 2.317, 13.639], [3.044, 1.036, 16.446], [8.749, 9.845, 12.922], [3.65, 8.051, 14.536], [0.32, 3.154, 12.857], [6.774, 3.901, 16.446], [6.142, 10.1, 15.817], [6.198, 1.699, 18.768], [4.65, 2.288, 14.886], [5.848, 8.042, 16.618], [8.679, 0.572, 14.728], [2.713, 4.25, 18.907]]}, "structure_after_r2SCAN": {"cell_angstrom": [10.5, 10.5, 30.0], "elements": "O Si O O O O Si O O O Si O O O Si O O Si O Si O Si O O O Si O Si Si O Si Si O O O O Si O O O O O Si O O O O O Si Si Si Si O O O O O O O O Si O O Si Si Si O O Si O Si O O Hf O Hf Hf Hf Hf O Hf O Hf Hf O O Hf O Hf O Hf O Hf O O Hf O O O Hf O Hf O O O O O O O O O O Hf O O O O O O O O O O O Hf Hf Hf O Hf O O Hf O O O O Hf O Hf O Hf O O O O O O B B O O Ca O O O O Ca B B Ca B Ca O O Ca Ca O B O O O", "tags": "010100001001101001000101011101000010001111011110110101011011111010010011112211221221121212112222111112212221122121222111122212211112121112222121111111111111111111111111111", "positions_angstrom": [[2.121, 7.28, 5.462], [6.814, 9.417, 9.825], [10.264, 1.556, 8.197], [7.766, 4.702, 14.268], [2.691, 8.242, 7.951], [8.355, 8.876, 7.016], [4.831, 10.38, 6.345], [0.05, 10.174, 6.236], [6.202, 1.528, 11.51], [6.27, 8.581, 8.584], [0.687, 0.964, 6.973], [2.662, 9.082, 11.23], [1.33, 2.569, 10.216], [10.127, 7.461, 5.833], [2.459, 7.492, 11.181], [0.096, 8.623, 8.248], [5.405, 4.219, 6.611], [5.026, 5.823, 10.396], [1.073, 3.748, 7.801], [0.381, 2.865, 8.956], [3.674, 9.359, 5.767], [8.46, 4.261, 10.266], [3.021, 3.514, 5.938], [7.35, 0.383, 9.4], [0.8, 4.905, 5.478], [3.204, 6.768, 13.886], [5.049, 4.463, 11.276], [5.725, 0.094, 12.19], [0.868, 6.426, 6.045], [5.163, 3.076, 13.61], [1.425, 3.586, 6.226], [3.498, 0.993, 8.568], [4.831, 1.484, 5.871], [4.603, 10.494, 7.938], [7.429, 3.086, 9.812], [6.742, 6.724, 6.854], [9.913, 8.779, 6.786], [4.023, 2.496, 8.17], [3.407, 0.799, 10.142], [2.973, 3.234, 12.144], [8.487, 4.231, 11.894], [8.198, 5.837, 9.921], [6.857, 8.356, 7.098], [3.653, 6.637, 10.536], [6.129, 6.805, 11.061], [9.815, 3.902, 9.542], [2.285, 6.406, 15.203], [1.055, 6.288, 7.664], [4.278, 4.033, 12.654], [7.714, 6.972, 10.986], [1.317, 7.613, 8.554], [8.678, 5.31, 13.146], [0.813, 2.128, 5.823], [2.116, 7.001, 12.661], [2.126, 0.716, 7.716], [4.18, 0.271, 12.632], [1.692, 0.896, 12.128], [6.137, 9.443, 6.102], [8.758, 1.323, 11.432], [1.246, 7.285, 10.125], [2.996, 0.102, 11.548], [1.512, 4.168, 14.655], [3.951, 5.372, 13.472], [5.452, 5.758, 7.225], [7.494, 1.6, 10.491], [3.242, 7.932, 6.433], [4.287, 6.706, 6.618], [8.036, 8.529, 10.556], [4.372, 2.923, 6.627], [5.309, 5.519, 8.831], [1.594, 2.497, 11.811], [8.414, 6.787, 12.449], [5.61, 1.719, 20.408], [9.174, 5.478, 18.793], [3.804, 3.109, 22.222], [5.554, 4.523, 22.708], [5.38, 5.357, 18.781], [10.796, 2.812, 20.11], [5.553, 9.77, 22.722], [7.308, 5.635, 22.428], [7.313, 8.331, 20.169], [10.802, 3.106, 22.226], [2.053, 4.521, 22.708], [3.787, 8.06, 20.084], [1.958, 4.765, 16.849], [3.803, 0.383, 22.426], [10.82, 8.108, 20.063], [5.552, 8.397, 24.193], [2.09, 0.23, 18.831], [9.05, 3.148, 24.181], [5.563, 0.318, 18.864], [7.295, 4.326, 18.635], [10.804, 1.855, 23.81], [3.803, 8.357, 22.238], [5.55, 3.151, 24.179], [2.055, 9.769, 22.722], [9.053, 1.719, 20.223], [10.872, 6.64, 18.586], [2.025, 1.682, 20.344], [2.039, 5.46, 18.857], [7.294, 9.506, 18.558], [9.056, 4.521, 22.711], [2.053, 5.955, 24.239], [8.851, 7.023, 20.019], [5.554, 0.712, 24.238], [7.301, 3.111, 22.224], [7.301, 8.358, 22.238], [2.004, 4.236, 20.525], [9.073, 4.275, 20.559], [2.054, 0.711, 24.24], [2.056, 3.15, 24.179], [2.084, 9.466, 20.541], [3.804, 7.102, 23.817], [5.547, 4.262, 20.567], [9.059, 5.955, 24.242], [10.803, 0.378, 22.43], [7.306, 0.384, 22.428], [2.077, 6.959, 20.347], [10.693, 4.094, 18.533], [4.964, 0.056, 16.66], [9.457, 2.528, 15.72], [10.805, 5.633, 22.424], [10.802, 8.355, 22.237], [5.554, 5.956, 24.237], [7.306, 2.87, 20.097], [9.052, 9.769, 22.724], [7.304, 1.859, 23.809], [2.556, 0.631, 16.719], [3.81, 2.788, 20.168], [9.062, 9.524, 20.549], [10.894, 1.472, 18.448], [3.804, 1.86, 23.807], [5.531, 9.519, 20.559], [3.802, 5.635, 22.423], [3.711, 6.649, 18.45], [3.853, 1.397, 18.713], [9.089, 0.291, 18.728], [9.054, 0.71, 24.243], [10.805, 7.101, 23.817], [2.054, 8.396, 24.193], [7.306, 7.104, 23.819], [5.764, 7.02, 19.877], [9.049, 8.395, 24.195], [5.955, 5.848, 16.877], [10.246, 5.304, 13.579], [3.776, 9.32, 18.577], [8.998, 0.354, 16.684], [9.231, 1.177, 15.607], [0.584, 4.242, 13.65], [8.304, 6.179, 17.063], [4.036, 1.885, 15.373], [1.092, 2.622, 16.587], [6.808, 10.171, 13.266], [10.822, 9.473, 18.62], [6.454, 2.061, 15.255], [5.661, 9.555, 10.927], [4.45, 8.016, 16.52], [1.914, 5.162, 15.591], [7.073, 6.71, 16.659], [7.867, 2.4, 13.426], [3.854, 0.822, 16.297], [9.017, 9.918, 12.572], [4.119, 7.961, 14.306], [0.473, 3.207, 12.742], [7.536, 3.826, 16.333], [7.028, 10.1, 15.622], [7.22, 1.547, 18.469], [5.21, 2.314, 14.792], [6.811, 7.929, 16.18], [9.061, 0.606, 14.37], [3.809, 4.109, 18.638]]}, "run_times": ["melt and quench of 2 cells with the learned potential PET-MAD, 64 runs (171 atoms): 2,069 to 6,524 s each on 4 vCPUs (AMD EPYC, Intel Xeon).", "r²SCAN relaxation, 128 runs (171 atoms): 123 to 849 s each on 16 vCPUs (AMD EPYC, Intel Xeon).", "HSE06 single point, 4 runs (171 atoms): 473 to 707 s each on 16 vCPUs (AMD EPYC)."]}